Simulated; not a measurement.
{"formula": "FeGe2", "space_group": "I4/mcm", "property": "relaxed structure and ground state", "method": {"name": "PBEsol", "program": "VASP 6.6.1", "in_general": "The crystal is relaxed with density functional theory in VASP, a plane-wave PAW code, using PBEsol, a GGA functional, with spin. DFT starts from a learned potential's guess (PET-MAD or PET-OMat) where that lies near the starting structure, and from the starting structure too where the guess goes far. A few collinear magnetic orders are tried wherever a moment survives, and the relaxation keeps the starting symmetry unless such an order lowers it. All this is at 0 K, for perfectly ordered crystals, without zero-point energy, spin–orbit coupling, a Hubbard U or long-range dispersion forces. VASP gives the energies, forces and stresses, and our own optimiser moves the atoms and the cell, with the stress corrected for the finite cutoff."}, "values": {"volume_Å3_per_atom": 13.77, "density_g_per_cm3": 8.08, "formation_energy_eV_per_atom": -0.149, "band_gap_eV": 0.0, "magnetic_order": "antiferromagnetic", "net_spin_moment_μB_per_formula_unit": 0.0, "largest_atomic_spin_moment_μB": 1.36}, "structure": {"cell": {"a": 5.822, "c": 4.876}, "sites": [["Fe", "4a", 0, 0, 0.25], ["Ge", "8h", 0.1564, 0.6564, 0]], "relaxed_in": "PBEsol", "starting_structure": "a calculated one from the Materials Project", "before_relaxation": {"space_group": "I4/mcm", "cell": {"a": 5.919, "c": 4.903}, "sites": [["Fe", "4a", 0, 0, 0.25], ["Ge", "8h", 0.1549, 0.6549, 0]]}}, "notes_on_the_results": {"notes": ["Relaxed FeGe₂: space group I4/mcm, 6 atoms in the primitive cell, 13.77 Å³ per atom, 8.08 g/cm³", "Neighbours: Fe has 2 Fe at 2.44 Å and 8 Ge at 2.51 Å. Ge has 4 Fe at 2.51 Å and 3 Ge (1 at 2.57 and 2 at 2.88 Å).", "Formation energy: −0.149 eV per atom, from hcp Fe (space group P6_3/mmc, antiferromagnetic in PBEsol, unlike the real metal; PBEsol puts this form 36 meV per atom lower than bcc Fe) and Ge (space group Fd-3m).", "Magnetism: antiferromagnetic, with no net moment. Spins are parallel out to 2.44 Å, and opposed in all of the Fe–Fe pairs at 4.12 Å and in all at 4.78 Å. The spins form alternating (100) layers, 2.9 Å apart. The moments within atomic spheres, whose radii are about 0.4 of each atom's shortest bond and so grow with it, are Fe ±1.36 μB.", "This is the lowest state found from 17 collinear starts. On the structure relaxed from parallel spins, rougher runs with fewer k-points give the states these energies in meV per Fe, by the share of Fe–Fe pairs that are opposed: this order (none at 2.44 Å, all at 4.10 Å and none at 5.80 Å), −23; none at 2.44 Å, half at 4.10 Å and all at 5.80 Å, −22; none at 2.44 Å, 3/4 at 4.10 Å and half at 5.80 Å, −14.9; none at 2.44 Å, half at 4.10 Å and half at 5.80 Å, −7.4; parallel, 0; all at 2.44 Å, all at 4.10 Å and none at 5.80 Å (0.4 μB on Fe), +126. With each relaxed and with the full k-points, this state lies 21 meV per Fe below parallel spins. The list leaves out further states, from +50 up.", "Band gap (PBEsol): none, so it is a metal. The density of states at the Fermi level, averaged over about 0.1 eV, is 0.30 per eV per atom."]}, "run_times": {"this_calculation": ["VASP, PBEsol single point, 20 runs: from 21 s (6 atoms, 7×7×7 k-mesh, light settings) to 5.0 min (12 atoms, 180 k-points, spin-polarised, light settings) on 16 vCPUs, summing to 33 min.", "VASP, PBEsol single point, 4 runs (24 atoms, spin-polarised, light settings): from 3.7 min (72 k-points) to 8.6 min (96 k-points) on 32 vCPUs (AMD EPYC), summing to 21 min.", "The learned potential PET-OMat, finite-difference Hessian to precondition DFT's relaxation, 7 runs: from 7 s to 9 s (both of those: 6 atoms) on 4 vCPUs (Intel Xeon), summing to 58 s.", "VASP, PBEsol relaxation, 7 runs: from 94 s (6 atoms, 256 k-points, 4 steps) to 14 min (12 atoms, 288 k-points, spin-polarised, 4 steps) on 16 vCPUs, summing to 34 min.", "VASP, PBEsol single point with band energies (12 atoms, 288 k-points, bands at 98 k-points, spin-polarised): 9.1 min on 16 vCPUs (AMD EPYC).", "Together these used 31 vCPU-hours."]}}